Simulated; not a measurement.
{"formula": "Rh3Pt2Ga3", "space_group": "Immm", "property": "Bader charges", "method": {"name": "r²SCAN, with Bader's analysis of the density", "program": "our DFT code", "known_error": "In our tests on over 100 crystals, our DFT code's and VASP's mean charges of an element differed by 0.01 e in the median, and by about 0.3 e at most, in perchlorates, where our DFT code's match a calculation with all the electrons."}, "notes": ["Sites are numbered by element in the order of the structure's list, and are given only where an element's atoms differ by 0.05 e or more.", "A Bader charge is not an oxidation state: in a salt it's usually smaller, and in an alloy it also counts how the atoms share the space.", "Our own script averages the atoms' charges, and gives any maximum of the density on a bond between two like atoms of a non-metal or metalloid to those atoms.", "Electrons between the atoms, as in an electride, count as an atom's unless the density has a maximum there.", "The values leave out spin–orbit coupling."], "values": {"mean_charges_e": {"Rh": -0.49, "Pt": -0.38, "Ga": 0.75}, "charges_of_unlike_sites_e": {"Rh1": -0.63, "Rh2": -0.43}, "mean_basin_volumes_Å3": {"Rh": 16.1, "Pt": 16.8, "Ga": 10.5}}, "structure": {"cell": {"a": 2.998, "b": 4.326, "c": 17.452}, "sites": [["Rh", "2a", 0, 0, 0], ["Rh", "4j", 0.5, 0, 0.3824], ["Pt", "4i", 0, 0, 0.2348], ["Ga", "2c", 0.5, 0.5, 0], ["Ga", "4j", 0.5, 0, 0.1199]], "relaxed_in": "r²SCAN", "starting_structure": "a calculated one from the Alexandria database"}, "ground_state": {"method": "r²SCAN", "program": "our DFT code", "energy_above_hull_meV_per_atom": 40, "magnetic_order": "none"}, "run_times": {"this_property": ["Our DFT code, r²SCAN single point with Bader charges (8 atoms, 768 k-points): 39 s on 4 vCPUs (AMD EPYC)."]}}